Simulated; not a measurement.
{"formula": "La3Rh7Au2", "space_group": "R-3m", "property": "relaxed structure and formation energy", "method": {"name": "r²SCAN", "program": "dft", "known_error": "On alloys and other crystals with few anions or none in our tests, it missed measured formation enthalpies by 0.05 eV per atom and volumes by 1.5% on average. Its competing phases and elements may have used any of our builds. Put on one zero, their energies agreed within 0.13 meV per atom in nine of ten, but about one magnetic run in fifty ended in another state."}, "notes": ["A learned potential took the relaxation's first steps, and DFT finished it. No distortion of lower symmetry was looked for, except any that an order of spins or orbitals brings, so the crystal may be unstable against one.", "The values with spin–orbit coupling rest on a further run, with no atom moved. All the others leave it out.", "The hull is built from a list of measured and predicted phases of these elements, in the same method. Most of those were relaxed by a learned potential and then loosely by DFT, which in a few left the potential's cell as it was.", "In our tests the cohesive energies of 22 transition metals missed by 0.4 eV per atom on average, and a compound carries its elements' errors in proportion.", "The states at the Fermi level are averaged over about 0.1 eV.", "A label such as La1 counts that element's sites, in the structure's order.", "The formation energy is relative to double hcp La, fcc Rh and fcc Au.", "Our list of phases has no other structure of this formula, so none was compared."], "structure": {"cell": {"a": 5.406, "c": 26.581}, "sites": [["La", "3a", 0, 0, 0], ["La", "6c", 0, 0, 0.1389], ["Rh", "3b", 0, 0, 0.5], ["Rh", "18h", 0.1652, 0.8348, 0.2478], ["Au", "6c", 0, 0, 0.3336]], "relaxed_in": "r²SCAN", "before_relaxation": {"source": "a calculated one from the Alexandria database", "space_group": "R-3m", "cell": {"a": 5.439, "c": 26.85}, "sites": [["La", "3a", 0, 0, 0], ["La", "6c", 0, 0, 0.1392], ["Rh", "3b", 0, 0, 0.5], ["Rh", "18h", 0.1652, 0.8348, 0.2475], ["Au", "6c", 0, 0, 0.3335]]}}, "values": {"formation_energy_eV_per_atom": -0.61, "energy_above_hull_meV_per_atom": 0, "cohesive_energy_eV_per_atom": 5.34, "band_gap_eV": 0.0, "states_at_fermi_level_per_eV_per_atom": 0.61, "unenhanced_sommerfeld_coefficient_mJ_per_K2_per_mol_of_atoms": 1.45, "density_g_per_cm3": 11.34, "volume_Å3_per_atom": 18.69, "magnetic_order": "none", "formation_energy_with_spin_orbit_eV_per_atom": -0.616, "band_gap_with_spin_orbit_eV": 0.0, "states_at_fermi_level_with_spin_orbit_per_eV_per_atom": 0.63, "dimensions_of_bonding": 3, "is_polar": false, "nearest_neighbours_Å": {"Rh–Rh": 2.67, "Rh–Au": 2.76, "La–Rh": 3.05, "La–Au": 3.12}, "neighbours": {"La1": "6 Au at 3.12 Å, 12 Rh at 3.53 Å and 2 La at 3.69 Å", "La2": "12 Rh (6 at 3.05, 3 at 3.21 and 3 at 3.28 Å) and 4 La (3 at 3.45 and 1 at 3.69 Å)", "Rh1": "6 Rh at 2.67 Å and 6 La at 3.21 Å [icosahedron]", "Rh2": "5 Rh (1 at 2.67, 2 at 2.68 and 2 at 2.73 Å), 2 Au at 2.76 Å and 5 La (2 at 3.05, 1 at 3.28 and 2 at 3.53 Å) [icosahedron]", "Au": "6 Rh at 2.76 Å, 3 La at 3.12 Å and 3 Au at 3.12 Å"}, "lowest_mixture_of_other_formulas": [{"formula": "La3Rh8Au", "space_group": "R-3m", "share_of_atoms": 0.667, "formation_energy_eV_per_atom": -0.584, "structure_is_by_analogy": true}, {"formula": "La2Rh3Au4", "space_group": "Fmmm", "share_of_atoms": 0.25, "formation_energy_eV_per_atom": -0.635, "structure_is_by_analogy": true}, {"formula": "LaRh2", "space_group": "Fd-3m", "share_of_atoms": 0.083, "formation_energy_eV_per_atom": -0.731, "structure_is_from": "the Materials Project"}], "energy_above_that_mixture_meV_per_atom": -1}, "notes_on_the_results": {"notes": ["The relaxed crystal is itself among the listed phases, one from Alexandria.", "No lower state came from starting with parallel or opposed spins."]}, "run_times": {"relaxation_and_ground_state": ["The learned potential PET-MAD, first guess at the structure, which DFT may not use (12 atoms): 15 s on 4 vCPUs (AMD EPYC).", "r²SCAN single point, 8 runs (12 atoms): from 12 s (200 k-points, light settings) to 41 s (196 k-points, spin-polarised, light settings) on 4 vCPUs (AMD EPYC), summing to 3.2 min.", "r²SCAN single point, 5 runs (spin-polarised, light settings): from 17 s (24 atoms, 98 k-points) to 40 s (24 atoms, 100 k-points) on 16 vCPUs (AMD EPYC), summing to 2.4 min.", "r²SCAN relaxation (12 atoms, 196 k-points, 5 steps): 11 s on 16 vCPUs (AMD EPYC).", "r²SCAN single point with band energies (12 atoms, 242 k-points, bands at 98 k-points): 14 s on 16 vCPUs (AMD EPYC).", "r²SCAN single point with density of states (12 atoms, 108 k-points, 864-point k-mesh for the density of states): 12 s on 16 vCPUs (AMD EPYC).", "r²SCAN+SOC single point with density of states (12 atoms, 108 k-points, 864-point k-mesh for the density of states): 35 s on 16 vCPUs (AMD EPYC).", "Together these used 72 vCPU-minutes."]}}